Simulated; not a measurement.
{"formula": "VMoCoPt", "space_group": "Pmmm", "property": "magnetocrystalline anisotropy and orbital moments", "method": {"name": "r²SCAN with spin–orbit coupling, in the projected form, by second variation, summed by tetrahedra", "program": "dft", "known_error": "On 20 ferromagnetic metals in our tests, given their measured structures and orders, it had the measured easy direction for 16 and the anisotropy constant within a factor of two for 10, but another order can reverse its sign. r²SCAN has no unique form for spins that can tilt. On 60 random magnets with small cells, in the DFT code but with smearing, older PAW data and coarser k-meshes, the spin–orbit part in its multicollinear form, which we trust less, differed from the projected form's by a median of 21%, and had the other sign for 6. In the projected form, second variation came within 10% of self-consistent runs for 56 of the 58 of those that had both."}, "notes": ["With so heavy an element, second variation can be a third off a self-consistent result.", "The anisotropy is for 0 K, and includes the dipolar energy. We haven't tested the orbital moments against measurements.", "The remaining notes are on the crystal's structure and ground state.", "r²SCAN puts the magnetic metals Cr, Fe and Co too low in energy beside many of their compounds, so one that has been made can seem unstable, most of all where that element is among its competing phases.", "r²SCAN can give a metal moments that are too large, or that the real one lacks, and can choose the wrong order."], "values": {"anisotropy_constant_MJ_per_m3": 0.17, "anisotropy_energy_meV_per_magnetic_atom": 0.059, "easy_axis": "c", "hard_axis": "b", "direction_is_clear_of_the_k_point_error": true, "orbital_moments_μB": {"spins along c": {"Co": 0.025}, "spins along a": {"Co": 0.041}}}, "structure": {"cell": {"a": 3.653, "b": 3.834, "c": 3.859}, "sites": [["V", "1a", 0, 0, 0], ["Mo", "1f", 0.5, 0.5, 0], ["Co", "1g", 0, 0.5, 0.5], ["Pt", "1d", 0.5, 0, 0.5]], "relaxed_in": "r²SCAN", "starting_structure": "a calculated one from the Alexandria database"}, "ground_state": {"method": "r²SCAN", "program": "dft", "energy_above_hull_meV_per_atom": 102, "magnetic_order": "antiferromagnetic"}, "notes_on_the_results": {"notes": ["In the calculated order, spins are parallel out to 3.65 Å, and opposed in all of the Co–Co pairs at 3.83 Å and in all at 3.86 Å. The real crystal's pattern can be another.", "Spin–orbit coupling is added to the collinear state by second variation. In r²SCAN the spin moments within atomic spheres are Co ±1.29 μB.", "The easiest direction is c. Spins along a cost 0.059 meV per magnetic atom more, and along b, the hardest, 0.290. The barrier between the first two is K = 0.174 MJ/m³, to within about 0.046 from the k-points and how they are summed.", "In meV per magnetic atom, the energy along a less that along c is made of +0.049 from spin–orbit coupling in second variation with smearing, +0.015 from removing the smearing and −0.005 from the dipolar fields between the atoms (without a sample's shape). Half the change in each element's spin–orbit energy is V −0.010, Mo −0.064, Co +0.043, Pt +0.111. That splits what two elements cause together equally between them, and would add up to the first part if second order were exact. Here the shares add up to +0.079, which is far from it, so they are at best a rough guide to which element causes the anisotropy.", "Orbital moments are means over a site's atoms, projected on orthogonalised (Löwdin) atomic orbitals, in second variation, and positive where parallel to the atom's spin.", "The dipolar part is summed over the spin density of the run without spin–orbit coupling. It leaves out each atom's field on itself, taking an atom to be all the points that lie nearest to it. With touching spheres as the atoms, it would be −0.006 meV per magnetic atom, in place of −0.005.", "In its projected form, r²SCAN sees the spin density only along the direction that is being tested, so a tilt of the spins away from that direction has no exchange field.", "The finest k-mesh has 11,664 points. The directions' energies are summed on it by tetrahedra, which have no smearing but converge more slowly with the k-mesh. The density, the spin and orbital moments and the elements' shares have a Gaussian smearing of 0.1 eV. The PAW data and the cutoff, of 627 eV, are the defaults of the DFT code."]}, "run_times": {"this_property": ["r²SCAN single point (8 atoms, 432 k-points, spin-polarised): 82 s on 4 vCPUs (Intel Xeon).", "NumPy and SciPy, dipolar sum over the spin density: 8 s on 4 vCPUs (Intel Xeon).", "r²SCAN single point with force-theorem magnetic anisotropy, continued from the converged state, 2 runs (8 atoms, 432 k-points, spin-polarised): 13 min (3,456-point k-mesh for the non-self-consistent bands) and 30 min (11,664-point k-mesh for the non-self-consistent bands) on 4 vCPUs (Intel Xeon).", "Together these used 3.0 vCPU-hours."]}}